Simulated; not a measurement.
{"formula": "Ti2Te3", "space_group": "C2/m", "property": "Bader charges", "method": {"name": "r²SCAN, with Bader's analysis of the density", "program": "our DFT code", "known_error": "In our tests on over 100 crystals, our DFT code's and VASP's mean charges of an element differed by 0.01 e in the median, and by about 0.3 e at most, in perchlorates, where our DFT code's match a calculation with all the electrons."}, "notes": ["Sites are numbered by element in the order of the structure's list, and are given only where an element's atoms differ by 0.05 e or more.", "A Bader charge is not an oxidation state: in a salt it's usually smaller, and in an alloy it also counts how the atoms share the space.", "Our own script averages the atoms' charges, and gives any maximum of the density on a bond between two like atoms of a non-metal or metalloid to those atoms.", "Electrons between the atoms, as in an electride, count as an atom's unless the density has a maximum there.", "The values leave out spin–orbit coupling.", "The remaining notes are on the crystal's structure and ground state.", "r²SCAN can give a metal moments that are too large, or that the real one lacks, and can choose the wrong order."], "caution": "The crystal's structure or ground state is in some doubt; see the notes after the results.", "structure": {"cell": {"a": 14.69, "b": 3.898, "c": 10.679, "beta": 122.88}, "sites": [["Ti", "4i", 0.1457, 0, 0.3588], ["Ti", "4i", 0.2518, 0, 0.1381], ["Te", "4i", 0.1019, 0, 0.8307], ["Te", "4i", 0.3641, 0, 0.4646], ["Te", "4i", 0.3797, 0, 0.8453]], "relaxed_in": "r²SCAN", "starting_structure": "a calculated one from the Alexandria database"}, "values": {"mean_charges_e": {"Ti": 1.39, "Te": -0.93}, "charges_of_unlike_sites_e": {"Te1": -0.95, "Te2": -0.94, "Te3": -0.89}, "mean_basin_volumes_Å3": {"Ti": 11.8, "Te": 34.9}}, "ground_state": {"method": "r²SCAN", "program": "our DFT code", "energy_above_hull_meV_per_atom": 24, "magnetic_order": "ferromagnetic"}, "notes_on_the_results": {"notes": ["The remaining notes are on the crystal's structure and ground state.", "Another structure of this formula, one built by analogy with a form of Ti₂Se₃, in space group P-31c, lies 18 meV per atom below the crystal."]}, "run_times": {"this_property": ["Our DFT code, r²SCAN single point with Bader charges (10 atoms, 400 k-points, spin-polarised): 52 s on 16 vCPUs (AMD EPYC)."]}}